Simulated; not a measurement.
{"formula": "Na3Sr2PdO6", "space_group": "C2/m", "property": "band gap", "method": {"name": "HSE06, without phonons or spin–orbit coupling", "program": "dft", "known_error": "In our one test on a magnet of a 4d or 5d metal HSE06's gap was about 2 eV wider than the measured one, and in 44 magnetic insulators of 3d metals it missed by 0.7 eV on average."}, "notes": ["The remaining notes are on the crystal's structure and ground state.", "Without a U, r²SCAN can turn an insulating oxide or halide with moments into a metal.", "r²SCAN can give a metal moments that are too large, or that the real one lacks, and can choose the wrong order."], "caution": "Some of these results are doubtful; see the notes after them.", "values": {"band_gap_eV": 0.58, "gap_type": "direct", "valence_top_at": "Γ", "conduction_bottom_at": "Γ", "least_direct_gap_eV": 0.58, "sizes_of_the_largest_moments_within_atomic_spheres_μB": {"Pd": 0.4, "O": 0.16}}, "structure": {"cell": {"a": 5.912, "b": 10.399, "c": 5.781, "beta": 109.28}, "sites": [["Na", "2a", 0, 0, 0], ["Na", "4g", 0, 0.3556, 0], ["Sr", "4h", 0, 0.1689, 0.5], ["Pd", "2d", 0, 0.5, 0.5], ["O", "4i", 0.285, 0, 0.7081], ["O", "8j", 0.2101, 0.362, 0.7222]], "relaxed_in": "r²SCAN", "starting_structure": "a calculated one from the Alexandria database"}, "ground_state": {"method": "r²SCAN", "program": "dft", "energy_above_hull_meV_per_atom": 85, "band_gap_eV": 0.0, "magnetic_order": "ferromagnetic"}, "notes_on_the_results": {"notes": ["Both edges belong to the minority spin.", "HSE06 can hold up moments and open a false gap in a compound of a 4d or 5d metal that is really a metal, as many ruthenates and molybdates are.", "The structure was relaxed as a metal's, since r²SCAN leaves it no gap.", "The remaining notes are on the crystal's structure and ground state.", "The ground state's Fermi level lies about 0.2 eV below a gap of about 1.7 eV, with 1 hole between them for every 12 atoms."]}, "run_times": {"this_property": ["HSE06 single point with band energies, 2 runs (12 atoms, 5×5×5 k-mesh, spin-polarised): 56 s (bands at 17 k-points) and 96 s (bands at 5 k-points) on 16 vCPUs.", "PBEsol+U single point (12 atoms, 20 k-points, spin-polarised): 4 s on 4 vCPUs (AMD EPYC).", "HSE06 single point (12 atoms, 5×5×5 k-mesh, spin-polarised): 1.8 min on 16 vCPUs (Intel Xeon).", "Together these used 70 vCPU-minutes."]}}